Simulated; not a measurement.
{"formula": "Ra2NiPoO6", "space_group": "R-3m", "property": "magnetic ordering temperature, exchange couplings and magnons", "method": {"name": "r²SCAN linear response, with a classical Monte Carlo", "program": "The DFT code and UppASD 6.0.2", "known_error": "On insulators it came within a fifth of the measured ordering temperature for 10 of 16 in our first test, but within a quarter for only 3 of 11 in a second, where it gave 0.5 to 5 times the measured one."}, "notes": ["The spins are turned slightly, with all the electrons free to relax, and the energy is mapped on E = −Σ J e·e over pairs of unit vectors, so a positive J favours parallel spins.", "The magnons are from linear spin-wave theory without anisotropy.", "The response is on a k-mesh of 64 points, with 412 empty bands and a smearing of 0.05 eV.", "The response leaves out the U with which the crystal was relaxed.", "The Curie–Weiss temperature is much rougher than an ordering temperature, and can have the wrong sign where couplings compete.", "A coupling's neighbours are the number of such pairs that an atom of its first site has, on average.", "With the same couplings, quantum spins S would have mean-field and Curie–Weiss temperatures (S + 1)/S times as large as these classical ones.", "For Cr, Mn, Fe and Ni, r²SCAN's couplings are about 1.1 to 1.7 times too strong (judging by Alaei et al., arXiv:2504.15764). Classical spins order too low, which partly hides that in the temperature.", "The values leave out spin–orbit coupling.", "The remaining notes are on the crystal's structure and ground state.", "Rough estimates, from structures that learned potentials relaxed, put some other structures of this formula higher, and DFT didn't calculate them.", "Nearly all the compounds of Po and Ra from which the hull is built are copies of like elements' compounds, so a missing competing phase is likelier than usual.", "In our tests on oxides of divalent Mn or Ni, the gap in r²SCAN with a U was mostly too narrow, by up to 1.8 eV.", "r²SCAN+U can choose the wrong magnetic order, or give one to a crystal that really has none."], "caution": "Some of these results are doubtful; see the notes after them.", "structure": {"cell": {"a": 6.004, "c": 29.628}, "sites": [["Ra", "6c", 0, 0, 0.125], ["Ra", "6c", 0, 0, 0.2847], ["Ni", "6c", 0, 0, 0.4067], ["Po", "3a", 0, 0, 0], ["Po", "3b", 0, 0, 0.5], ["O", "18h", 0.1534, 0.8466, 0.457], ["O", "18h", 0.1609, 0.8391, 0.0405]], "relaxed_in": "r²SCAN+U (U = 2.4 eV on Ni)", "starting_structure": "a guess, made by putting other elements into another crystal's structure, with its cell estimated from like compounds, by learned potentials and a fit to DFT's volumes"}, "values": {"neel_temperature_K": 50, "mean_field_temperature_K": 145, "curie_weiss_temperature_K": -283, "model_keeps_the_order": true, "magnon_bandwidth_meV": 62, "fastest_magnon_speed_km_per_s": 32, "slowest_magnon_speed_km_per_s": 6.3, "mean_spins_with_what_they_induce_μB": {"Ni": 1.87}, "chief_couplings": [{"pair": "Ni–Ni", "distance_Å": 5.53, "neighbours": 1, "spins": "opposed", "J_meV": -0.26}, {"pair": "Ni–Ni", "distance_Å": 5.56, "neighbours": 3, "spins": "67% opposed", "J_meV": -11.2}, {"pair": "Ni–Ni", "distance_Å": 6.0, "neighbours": 6, "spins": "67% opposed", "J_meV": -8.1}, {"pair": "Ni–Ni", "distance_Å": 8.18, "neighbours": 1, "spins": "parallel", "J_meV": 4.4}, {"pair": "Ni–Ni", "distance_Å": 8.18, "neighbours": 2, "spins": "parallel", "J_meV": 3.0}]}, "ground_state": {"method": "r²SCAN+U", "program": "dft", "energy_above_hull_meV_per_atom": 0, "magnetic_order": "antiferromagnetic"}, "notes_on_the_results": {"notes": ["In this calculation it is an insulator.", "All of one atom's couplings add up to: Ni +37.9 meV. In such a sum each counts as positive where it favours this order. The model fades them out between 7 and 14 Å, and each sum is of the faded ones, though the chief couplings are given whole. In the model, parallel spins lie 55 meV per spin above this order, with the structure held.", "This order isn't quite stable in the model, but cooling it in UppASD finds nothing that is lower by a thousandth of its energy.", "Couplings that oppose this order cancel 42% of those that favour it. The Monte Carlo's figure is sensitive to errors in that share."]}, "run_times": {"this_property": ["r²SCAN single point (40 atoms, 24 k-points, spin-polarised, light settings): 71 s on 16 vCPUs (Intel Xeon).", "r²SCAN single point with exchange couplings (40 atoms, 64 k-points, spin-polarised): 32 min on 32 vCPUs (Intel Xeon).", "UppASD, classical Heisenberg Monte Carlo temperature scan with the model's ground state and spin waves (4 spins and 158 couplings per cell, supercells of some thousands of spins): 43 s on 16 vCPUs (Intel Xeon).", "Together these used 17 vCPU-hours."]}}